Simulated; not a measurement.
{"formula": "NiPd5Ga2", "space_group": "Pbam", "property": "magnetic ground state among collinear orders", "method": {"name": "r²SCAN", "program": "dft", "known_error": "On metals of V to Ni other than oxides and halides in our tests, it told rightly whether a magnet has a net moment or is an antiferromagnet in 82 of 96, made strong magnets' net moments 14% too large on average, and gave moments to 13 of 22 that have no magnetic order. Its competing phases and elements may have used any of our builds. Put on one zero, their energies agreed within 0.13 meV per atom in nine of ten, but about one magnetic run in fifty ended in another state."}, "notes": ["The moments are spins alone, and a site's is that within a sphere whose radius is about 0.4 of its atom's shortest bond.", "A label such as Pd1 counts that element's sites, in the structure's order.", "Moments that are too large can reverse the polarisation's sign, as they do in iron.", "In our tests r²SCAN made most magnetic metals' net moments too large, a few by over half. A weak moment can be several times too large, and even a large one may not be real."], "caution": "Some of these results are doubtful; see the notes after them.", "structure": {"cell": {"a": 5.378, "b": 10.593, "c": 3.982}, "sites": [["Ni", "2a", 0, 0, 0], ["Pd", "2c", 0, 0.5, 0], ["Pd", "4g", 0.0821, 0.2349, 0], ["Pd", "4h", 0.2024, 0.8875, 0.5], ["Ga", "4h", 0.193, 0.6319, 0.5]], "relaxed_in": "r²SCAN", "starting_structure": "a calculated one from the Alexandria database"}, "values": {"magnetic_order": "ferromagnetic", "kind_of_order_is_decided_in_this_method": true, "net_moment_μB_per_formula_unit": 1.32, "magnetisation_T": 0.14, "site_moments_μB": {"Ni": 1.01, "Pd1": 0.05, "Pd2": 0.09, "Pd3": 0.09}, "spin_polarisation_at_fermi_level_percent": -48, "list_of_orders": [{"order": "parallel spins", "energy_meV_per_magnetic_atom": 0}, {"order": "spins opposed in none of the Ni–Ni pairs at 3.98 Å, none at 5.38 Å and half at 5.94 Å", "energy_meV_per_magnetic_atom": 4.1}, {"order": "spins opposed in none of the Ni–Ni pairs at 3.98 Å, all at 5.38 Å and half at 5.94 Å", "energy_meV_per_magnetic_atom": 13.3}, {"order": "spins opposed in none of the Ni–Ni pairs at 3.98 Å, none at 5.38 Å and all at 5.94 Å", "energy_meV_per_magnetic_atom": 21}, {"order": "spins opposed in all of the Ni–Ni pairs at 3.98 Å, all at 5.38 Å and half at 5.94 Å", "energy_meV_per_magnetic_atom": 41}]}, "ground_state": {"method": "r²SCAN", "program": "dft", "energy_above_hull_meV_per_atom": 66}, "notes_on_the_results": {"notes": ["By their coarse meshes of k-points, the list's energies can be several meV off.", "The polarisation is averaged over about 0.1 eV, and is negative since it favours the minority spin.", "This is the lowest state found from nine collinear starts. The list's distances and energies, per Ni, are from rougher runs with fewer k-points, on the structure relaxed from parallel spins. With the full k-points, and relaxed only where that promised a gain, the best other state lies 5.2 meV per Ni higher. The best other state turns over less often than the simplest orders do, as with two layers up and two down, or unevenly, as with one spin in four. Against parallel spins, the lowest of the simplest lies at +21 meV per Ni with the full k-points. The list leaves out further states, from +45 up."]}}